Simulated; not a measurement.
{"formula": "Au4In3Sn", "space_group": "I4/mmm", "property": "Bader charges", "method": {"name": "r²SCAN, with Bader's analysis of the density", "program": "our DFT code", "known_error": "In our tests on over 100 crystals, our DFT code's and VASP's mean charges of an element differed by 0.01 e in the median, and by about 0.3 e at most, in perchlorates, where our DFT code's match a calculation with all the electrons."}, "notes": ["A Bader charge is not an oxidation state: in a salt it's usually smaller, and in an alloy it also counts how the atoms share the space.", "Our own script averages the atoms' charges, and gives any maximum of the density on a bond between two like atoms of a non-metal or metalloid to those atoms.", "Electrons between the atoms, as in an electride, count as an atom's unless the density has a maximum there.", "The values leave out spin–orbit coupling."], "values": {"mean_charges_e": {"Au": -0.78, "In": 0.78, "Sn": 0.77}, "mean_basin_volumes_Å3": {"Au": 26.4, "In": 19.1, "Sn": 20.6}}, "structure": {"cell": {"a": 5.697, "c": 11.321}, "sites": [["Au", "4c", 0, 0.5, 0], ["Au", "4e", 0, 0, 0.2499], ["In", "2a", 0, 0, 0], ["In", "4d", 0, 0.5, 0.25], ["Sn", "2b", 0, 0, 0.5]], "relaxed_in": "r²SCAN", "starting_structure": "a calculated one from the Alexandria database"}, "ground_state": {"method": "r²SCAN", "program": "our DFT code", "energy_above_hull_meV_per_atom": 64, "magnetic_order": "none"}, "notes_on_the_results": {"notes": ["The remaining notes are on the crystal's structure and ground state.", "Another structure of this formula, one from the Materials Project in space group Pmm2, lies 42 meV per atom below the crystal."]}, "run_times": {"this_property": ["Our DFT code, r²SCAN single point with Bader charges (8 atoms, 432 k-points): 30 s on 4 vCPUs (Intel Xeon)."]}}